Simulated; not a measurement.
{"formula": "BaCo2(PO4)2", "space_group": "R-3", "property": "Bader charges", "method": {"name": "r²SCAN+U (U = 2.3 eV on Co), with Bader's analysis of the density", "program": "our DFT code", "known_error": "In our tests on over 100 crystals, our DFT code's and VASP's mean charges of an element differed by 0.01 e in the median, and by about 0.3 e at most, in perchlorates, where our DFT code's match a calculation with all the electrons."}, "notes": ["A Bader charge is not an oxidation state: in a salt it's usually smaller, and in an alloy it also counts how the atoms share the space.", "Our own script averages the atoms' charges, and gives any maximum of the density on a bond between two like atoms of a non-metal or metalloid to those atoms.", "The remaining notes are on the crystal's structure and ground state.", "In our tests on oxides, the gap in r²SCAN with a U missed measured ones by 0.5 eV on average, and was about as often too wide as too narrow.", "r²SCAN+U can choose the wrong magnetic order, or give one to a crystal that really has none."], "caution": "The crystal's structure or ground state is in some doubt; see the notes after the results.", "values": {"mean_charges_e": {"Ba": 1.71, "Co": 1.45, "P": 3.85, "O": -1.54}, "mean_basin_volumes_Å3": {"Ba": 24.3, "Co": 8.7, "P": 2.8, "O": 13.9}}, "structure": {"cell": {"a": 4.86, "c": 23.267}, "sites": [["Ba", "3a", 0, 0, 0], ["Co", "6c", 0, 0, 0.1703], ["P", "6c", 0, 0, 0.4256], ["O", "6c", 0, 0, 0.3605], ["O", "18f", 0.0116, 0.309, 0.5526]], "relaxed_in": "r²SCAN+U (U = 2.3 eV on Co)", "starting_structure": "a calculated one from the Materials Project"}, "ground_state": {"method": "r²SCAN+U", "program": "our DFT code", "energy_above_hull_meV_per_atom": 0, "magnetic_order": "ferromagnetic", "kind_of_order_is_decided_in_this_method": false}, "notes_on_the_results": {"notes": ["The remaining notes are on the crystal's structure and ground state.", "The crystal's relaxation began in space group P-1 with 13 atoms in the primitive cell, and ended within 0.03 Å of the higher symmetry of space group R-3.", "The magnetic order is undecided, since the lowest states are too close to rank with confidence."]}, "run_times": {"this_property": ["Our DFT code, r²SCAN+U single point with Bader charges (13 atoms, 256 k-points, spin-polarised): 19 s on 16 vCPUs (AMD EPYC)."]}}